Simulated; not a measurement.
{"formula": "Cu5Cr2O10", "space_group": "P-1", "property": "Bader charges", "method": {"name": "r²SCAN+U (U = 3 eV on Cu and 1 eV on Cr), with Bader's analysis of the density", "program": "our DFT code", "known_error": "In our tests on over 100 crystals, our DFT code's and VASP's mean charges of an element differed by 0.01 e in the median, and by about 0.3 e at most, in perchlorates, where our DFT code's match a calculation with all the electrons."}, "notes": ["Sites are numbered by element in the order of the structure's list, and are given only where an element's atoms differ by 0.05 e or more.", "A Bader charge is not an oxidation state: in a salt it's usually smaller, and in an alloy it also counts how the atoms share the space.", "Our own script averages the atoms' charges, and gives any maximum of the density on a bond between two like atoms of a non-metal or metalloid to those atoms.", "The remaining notes are on the crystal's structure and ground state.", "In our tests on ten oxides and oxychlorides of divalent Cu, the gap in r²SCAN with a U missed measured ones by 0.4 eV on average, and was from 1.0 too narrow to 0.4 too wide.", "r²SCAN+U can choose the wrong magnetic order, or give one to a crystal that really has none."], "values": {"mean_charges_e": {"Cu": 1.2, "Cr": 2.11, "O": -1.02}, "charges_of_unlike_sites_e": {"Cu1": 1.13, "Cu2": 1.26, "Cu3": 1.17, "O1": -1.03, "O2": -1.0, "O3": -1.07, "O4": -1.12, "O5": -0.89}, "mean_basin_volumes_Å3": {"Cu": 10.7, "Cr": 7.5, "O": 13.3}}, "structure": {"cell": {"a": 5.253, "b": 5.305, "c": 7.805, "alpha": 89.86, "beta": 98.72, "gamma": 110.26}, "sites": [["Cu", "1a", 0, 0, 0], ["Cu", "2i", 0.2283, 0.1309, 0.6467], ["Cu", "2i", 0.4431, 0.7373, 0.9218], ["Cr", "2i", 0.1373, 0.4545, 0.287], ["O", "2i", 0.1265, 0.1748, 0.4029], ["O", "2i", 0.1721, 0.5072, 0.7382], ["O", "2i", 0.2269, 0.3837, 0.0904], ["O", "2i", 0.3004, 0.0325, 0.8856], ["O", "2i", 0.3815, 0.7315, 0.3665]], "relaxed_in": "r²SCAN+U (U = 3 eV on Cu and 1 eV on Cr)", "starting_structure": "a calculated one from the Open Quantum Materials Database"}, "ground_state": {"method": "r²SCAN+U", "program": "our DFT code", "energy_above_hull_meV_per_atom": 71, "magnetic_order": "antiferromagnetic"}, "run_times": {"this_property": ["Our DFT code, r²SCAN+U single point with Bader charges (34 atoms, 112 k-points, spin-polarised): 2.2 min on 16 vCPUs (AMD EPYC)."]}}